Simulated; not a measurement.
{"formula": "AlSb", "space_group": "F-43m", "property": "sound speeds, the Debye temperature, and rough estimates of the thermal conductivity", "method": {"name": "Christoffel's equation for sound, starting from the crystal as relaxed in SCAN", "program": "VASP 6.6.1", "run_in": "SCAN", "by_quantity": ["Debye temperature, longitudinal speed of sound, transverse speed of sound: SCAN, from the elastic constants"], "in_general": "The elastic constants, from strained cells in the ground state's own method, give the speeds and the Debye temperature. Cahill's model gives the conductivity of a glass, and Slack's formula a rough one for the crystal, with no scattering calculated and the anharmonicity guessed from Poisson's ratio. In our test on 51 measured crystals, with r²SCAN's elastic constants, Slack's was typically off by a factor of 2.6, either way. The ground state's own program gives the stresses. Our own scripts fit the elastic constants to them, and apply the published formulas."}, "values": {"longitudinal_sound_speed_of_a_polycrystal_in_km/s": 4.86, "shear_sound_speed_of_a_polycrystal_in_km/s": 2.78, "Debye_mean_of_the_sound_speeds_in_km/s": 3.07, "highest_sound_speed_in_any_direction_in_km/s": 5.15, "lowest_sound_speed_in_any_direction_in_km/s": 2.32, "acoustic_impedance_of_a_polycrystal_in_MRayl": 20.5, "Debye_temperature_from_the_elastic_constants_in_K": 297, "least_lattice_thermal_conductivity_at_300_K_by_Cahill's_model_in_W/(m_K)": 0.57, "lattice_thermal_conductivity_at_300_K_by_Slack's_formula_in_W/(m_K)": 17.1}, "structure": {"cell": {"a": 6.166}, "sites": [["Al", "4a", 0, 0, 0], ["Sb", "4c", 0.25, 0.25, 0.25]], "relaxed_in": "SCAN", "starting_structure": "a measured one from the Crystallography Open Database"}, "notes_on_the_results": {"notes": ["Sound, from the elastic constants by VASP's SCAN: in a polycrystal 4.86 km/s lengthwise and 2.78 in shear, from a bulk modulus of 56.1 GPa, a shear modulus of 32.7 GPa and a density of 4.21 g/cm³. Its acoustic impedance is 20.5 MRayl.", "The three waves' speeds in km/s are 4.52, 3.15 and 3.15 along a. Over all directions they range from 2.32 to 5.15.", "Debye temperature: 297 K, from a mean speed of 3.07 km/s, which is over the single crystal's directions and weights the slowest waves most.", "Cahill's model gives 0.57 W/(m K) at 300 K for the conductivity that its lattice would have as a glass, which is roughly the least that it could have.", "Slack's formula gives 17 W/(m K) at 300 K, for 2 atoms in the primitive cell and a Grüneisen parameter of 1.53, which is only guessed from Poisson's ratio, 0.26. No scattering of phonons was calculated."]}, "run_times": {"this_calculation": ["The learned potential PET-OMat, finite-difference Hessian to precondition DFT's relaxation, 2 runs (2 atoms): 9 to 10 s each on 4 vCPUs (AMD EPYC).", "VASP, SCAN relaxation in a fixed cell for the elastic constants, 2 runs (2 atoms, 7×7×7 k-mesh, 2 steps): 68 to 70 s each on 4 vCPUs (Intel Xeon).", "Together these used 10 vCPU-minutes."]}}